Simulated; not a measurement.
{"formula": "PdPtAgAu", "space_group": "R3m", "property": "plasma frequency and Fermi velocity", "method": {"name": "r²SCAN", "program": "The DFT code and BoltzTraP2 26.3.1", "known_error": "In our tests on 28 metals, its plasma frequencies missed the measured ones by 13% in the median and were mostly too high, most of all in the magnets Fe and FeSn, at 1.7 and 2.6 times the measured."}, "notes": ["BoltzTraP2 interpolated the bands from 1064 irreducible k-points. The sums over the Fermi surface are at 300 K, without spin–orbit coupling. The plasma frequency is Drude's, unscreened. All electrons are taken to have one mean free path λ, which isn't calculated. Correlations that make electrons heavier are left out."], "values": {"plasma_frequency_eV": 5.86, "rms_fermi_velocity_1e5_m_per_s": 5.93, "resistivity_times_mean_free_path_1e-16_ohm_m2": 9.19, "lowest_plasma_frequency_eV": 4.69, "highest_plasma_frequency_eV": 6.37, "resistivity_times_mean_free_path_along_best_axis_1e-16_ohm_m2": 7.29, "resistivity_times_mean_free_path_along_worst_axis_1e-16_ohm_m2": 19.2}, "structure": {"cell": {"a": 2.809, "c": 28.336}, "sites": [["Pd", "3a", 0, 0, 0], ["Pt", "3a", 0, 0, 0.4145], ["Ag", "3a", 0, 0, 0.8307], ["Au", "3a", 0, 0, 0.2501]], "relaxed_in": "r²SCAN", "starting_structure": "a calculated one from the Alexandria database"}, "ground_state": {"method": "r²SCAN", "program": "dft", "energy_above_hull_meV_per_atom": 55, "magnetic_order": "none"}, "notes_on_the_results": {"notes": ["The plasma frequency is 6.37 eV in the ab plane and 4.69 along c, with a root mean square of 5.86. On their own k-mesh, these sums have 0.60 states per eV and atom at the Fermi level.", "The resistivity times λ is 7.29 × 10⁻¹⁶ Ω m² in the ab plane and 19.2 along c, with a harmonic mean of 9.19."]}, "run_times": {"this_property": ["r²SCAN single point with band energies, 4 runs (4 atoms, 784 k-points): from 15 s (bands at 140 k-points) to 68 s (bands at 320 k-points) on 4 vCPUs, summing to 2.1 min.", "r²SCAN single point with band energies (4 atoms, 784 k-points, bands at 1,064 k-points): 14 s on 16 vCPUs (AMD EPYC).", "BoltzTraP2, band interpolation and Boltzmann transport, 3 runs (4 atoms, 7 bands): from 13 s (338 irreducible k-points) to 22 s (1,064 irreducible k-points) on 4 vCPUs (AMD EPYC), summing to 52 s.", "Together these used 16 vCPU-minutes."]}}